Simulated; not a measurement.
{"defect": "a dangling bond on N, backed by two Si", "passivant": "Se in place of the N", "place": "0.2 Å into the Si₀.₇₅Ge₀.₂₅ from interface 2, strained Si₀.₇₅Ge₀.₂₅(110) under nitrided SiO₂", "stack": "nitrided SiO₂ on strained Si₀.₇₅Ge₀.₂₅(110)", "series": ["one dangling bond's passivants (at H131, a dangling bond on N, backed by two Si) in a stack of nitrided SiO₂ on strained Si₀.₇₅Ge₀.₂₅(110), by the passivant", "Se in place of the X (X is the site's own atom), at the dangling bond that H131 leaves in a stack of nitrided SiO₂ on Si(110), and in stacks of the same bonding, by the channel's share of Ge"], "model": "The clean cell has 235 atoms and is 10.9 × 11.5 Å in the plane. It repeats 19 Å of Si₀.₇₅Ge₀.₂₅ and 13 Å of amorphous SiO₂, with no vacuum. In the plane the Si₀.₇₅Ge₀.₂₅ has r²SCAN's lattice constant of Si (a = 5.444 Å). The alloy has its share of Ge in each plane, at random, but its atoms that bond to the film's anions are all Si, and so are those that bear H. Its band edges are those of a 16-atom cell, which in r²SCAN lay within 0.06 eV (about 10% of the gap) of the mean of six random 64-atom ones. The film is one small, fully bonded network of about 2.3 g/cm³, which stands in for the glass. It has five N atoms near interface 1 and three near interface 2, but its band edges and permittivity are taken as the pure oxide's. The channel's atoms with one, two and three bonds to O or N number 11, 0 and 0 at interface 1, and 10, 0 and 1 at interface 2. The cell has the bonds of a model of nitrided SiO₂ on Si(110). That is one of 48 networks that were annealed by switching bonds under a model of springs, with four H atoms on chosen sorts of site. The learned potential PET-MAD relaxed the lowest, and r²SCAN chose among eight for a low energy, a clean gap, a small field in the channel and a usual density. The cell was aged until 47 anneals and pushes with PET-MAD proposed nothing that r²SCAN put 0.01 eV lower. r²SCAN then relaxed its atoms and its period. A real interface has many local structures, and this is only one.", "method": "Plane-wave PAW DFT in our DFT code, with waves that fade out about a cutoff of 510 eV and end at 561, the one k-point (¼, ¼, ¼) and 0.01 eV of Gaussian smearing. The meta-GGA r²SCAN and the screened hybrid HSE06 each relaxed all the atoms, at a fixed lattice. The learned potential PET-MAD, which knows no charge, relaxed 21 starts of the bare defect and 15 with the passivant, and proposed their forms. Rough neutral single points, and then the relaxed states' orbitals, suggested which charges could be stable with the Fermi level between about -1.6 and 2.5 eV on HSE06's scale below. No charge past ±4 was tried, nor past ±2 in a cell that differs from the clean one only by an O atom or an added H. r²SCAN relaxed the likeliest forms, and any that were built by rule, with the charge +4, +1, 0 or −1 when bare and 0 or −2 with the passivant. HSE06 relaxed the lowest of them, and further starts. Each charge's lowest state was then solved again with a free spin and a search for lower electronic states. A charge counts only if it stays at the defect, and its periodic images are removed by this study's own solution of Komsa and Pasquarello's model for layered dielectrics. The single points are only of the charges that HSE06 holds. So small a cell can't show a shallow level. A layer's band edges are calculated apart, in the same functional on a k-mesh, and lined up by the potential at its inner atoms. They are the bulk material's, and lack a thin layer's confinement, though a monolayer's are those of the lone sheet. A crystal's have r²SCAN's shift from spin–orbit coupling, which nothing else has, and a glass's lie in the tails of its bands. No energy has vibrations or temperature.", "known_errors": "Against 10 measured activation energies of H₂'s reaction with dangling bonds and of the H's loss, with zero-point terms, HSE06 was 0.35 eV off on average (16% of their size). That missed our marks, but beat predicting no change between like cases. The others' mean misses were: HISS 0.36 eV (17%), r²SCAN 0.39 eV (18%). At the Si and Ge of a channel, its barriers counted from H₂ in the gas were on average 0.33 eV too low (21%), and its energies to free an H atom 0.48 eV too high (18%). Some of the measured barriers count from H₂ dissolved in the oxide, which could move that first error by 0.1 eV (6%) either way. Those are all in Si, SiGe, SiC or SiO₂, and no other material's, passivant's or step's energy was checked. r²SCAN's anharmonic X–H stretches were on average 2.6% from 12 measured ones, some of them on free surfaces. That failed our check, as it did no better between like cases than predicting no change. Against 10 measured levels of dangling bonds at Si and SiC under SiO₂, HSE06 was 0.58 eV off on average (28% of the gap). That failed our check, as it did no better between like cases than predicting no change. On Si its +1/0 levels were on average 0.31 eV too low (28%), and its 0/−1 levels 0.13 eV too high (12%). On SiC those of a C adatom over a second-layer C, which may not be the measured centre, were 2.01 eV too high (62%). Against 46 measured levels of main-group defects in bulk crystals, placed in the middle of such stacks' channels, HSE06 gave a value for 43, and was 0.13 eV off on average (7% of the gap). That missed our marks, but beat predicting no change between like cases. Against 24 measured levels of transition metals placed likewise, HSE06 was 0.18 eV off on average (13% of the gap). That passed our check. Against 9 measured levels in insulators, which are less surely assigned, HSE06 gave a value for 7, and was 0.54 eV off on average (8% of the insulator's calculated gap), mostly too low. That missed our marks, but beat predicting no change between like cases. Against 36 measured valence offsets at insulators, HSE06 was 0.73 eV off on average (36% of their size), mostly too low. That missed our marks, but beat predicting no change between like cases. HSE06's isotropic hyperfine couplings were a median of 22% from 9 measured ones. That missed our marks, but beat predicting no change between like cases. A 4×4 k-mesh moved r²SCAN's formation energies of seven defects by up to 0.03 eV (about 1%) in a stack on Si that is 12 Å wide, and a Si vacancy's by 0.18 eV (about 5%) in one of 11 Å. The search for forms had one round unless the method says two, and it can miss a lower one, above all in a glass. After one round, a harder search put some charge over 0.1 eV lower in r²SCAN in 18 of 70 random defects, by 0.55 eV on average (19% of those formation energies) and up to 1.3. After two, a third round did so in 8 of 50 others, by 0.47 eV on average (23% of those formation energies) and up to 1.0. A state with fewer than two unpaired electrons had our DFT code's light search for lower electronic states, and its standard one lowered none of 180 such states. In 139 defects, VASP's r²SCAN levels on the same structures differed by 0.02 eV on average (0.8% of the first layer's HSE06 gap). In 73 cases drawn at random, a wider search from another seed found a passivated form over 0.1 eV lower in r²SCAN for 21, by up to 3.44 eV (74% of its binding energy). In 69 cases, VASP's r²SCAN binding energy on the same structures differed by 0.03 eV on average (0.5%).", "notes": ["Where a charge has rebonded, that goes into its binding and reaction energies too.", "Bare: In HSE06's charge +1 and 0 every held start rebonded, so that the defect left the site at which it was made, or spread into the glass. A level to a charge that stayed includes that rearrangement, which needn't be undone when the carrier returns.", "Bare: At a level outside the gap of Si₀.₇₅Ge₀.₂₅, one of the two charges would in time give its carrier to those bands. It stays at the defect here, since this thin cell's gap is wider or its own atoms hold it.", "With the passivant: Other charges were tried only in r²SCAN, which gave none that HSE06 took up. This cell can't show a shallow level.", "With the passivant: The defect may have further levels in its own layer's wider gap, since a charge whose orbital lies in the bands of Si₀.₇₅Ge₀.₂₅ can't be kept on it here."], "conventions": "Edges, levels and orbitals count from each functional's own valence edge of Si₀.₇₅Ge₀.₂₅, where that layer comes nearest to the bare defect. A built-in field makes that edge vary with depth, which moves any energy that changes the charge. A binding energy is what it takes to remove the passivant, and a reaction energy is negative where passivation gives energy off. A solid element has its r²SCAN structure, a dense k-mesh, and no spin unless it's Cr, Mn, Fe, Co or Ni. An energy at an edge or at mid-gap has the Fermi level there in Si₀.₇₅Ge₀.₂₅, and each defect in its lowest held charge. Atoms keep their numbers in the clean stack, added ones follow those, and z runs across the layers. Each near atom is at its periodic image nearest the defect, so a bond may cross the cell's edge. An IAO charge is an atom's charge in our DFT code's intrinsic atomic orbitals.", "band_edges_eV": {"HSE06": {"Si₀.₇₅Ge₀.₂₅": {"valence": 0.0, "conduction": 0.9}, "amorphous SiO₂": {"valence": -3.9, "conduction": 3.57}}, "HISS": {"Si₀.₇₅Ge₀.₂₅": {"valence": 0.0, "conduction": 1.16}, "amorphous SiO₂": {"valence": -4.42, "conduction": 4.12}}, "TASK": {"Si₀.₇₅Ge₀.₂₅": {"valence": 0.0, "conduction": 0.82}, "amorphous SiO₂": {"valence": -3.68, "conduction": 4.81}}, "r²SCAN": {"Si₀.₇₅Ge₀.₂₅": {"valence": 0.0, "conduction": 0.55}, "amorphous SiO₂": {"valence": -3.3, "conduction": 3.06}}, "G₀W₀ from HSE06, in the bulk crystal, on HSE06's scale, with no like correction to the defect's levels": {"known_error": "G₀W₀'s edges aren't shown to be better than the hybrids'. It has no vertex terms or vibrations, its gap of Si is 1.41 eV, or 26% over the 1.12 measured at room temperature, and a start from r²SCAN made seven crystals' gaps 6 to 15% narrower.", "Si₀.₇₅Ge₀.₂₅": {"valence": -0.55, "conduction": 0.61}}}, "reaction_energy_at_mid-gap_eV": {"exchanging atoms with trigonal Se and N₂ molecules": {"HSE06": 0.73, "HISS": 0.73, "r²SCAN": 0.92}}, "effect on the gap of Si₀.₇₅Ge₀.₂₅": {"bare, it has a deep level in the gap, with a charge that has rebonded; with the passivant, it is neutral across the gap": ["HSE06", "HISS", "r²SCAN"]}, "lowest_held_charges_as_the_Fermi_level_rises_through_that_gap": {"bare": {"HSE06": ["+1", "0"], "HISS": ["+1", "0"], "TASK": ["+1", "0"], "r²SCAN": ["+1", "0"]}, "passivated": {"HSE06": ["0"], "HISS": ["0"], "r²SCAN": ["0"]}}, "charge_transition_levels_eV": {"bare": {"+1/0": {"HSE06": 0.35, "HISS": 0.42, "TASK": 0.18, "r²SCAN": 0.13}, "0/−1": {"HSE06": 1.11, "HISS": 1.38, "TASK": 0.86, "r²SCAN": 0.86}}, "passivated": "No deep level was found."}, "agreement_of_the_functionals": {"all_give_the_reaction_with_the_elements_one_sign": true, "all_give_one_effect_on_the_gap": true}, "bare_at_mid-gap_in_HSE06": [{"charge": "0", "net_spin_moment_mu_B": 1, "atoms": [{"atom": "N130", "bonds_angstrom": {"Si3": 1.723, "Si160": 1.729, "Si1": 1.754}, "bond_angles_degrees": [117.3, 119.1, 119.7], "iao_charge": -1.07, "iao_charge_in_the_clean_stack": -1.04}, {"atom": "Si3", "bonds_angstrom": {"N130": 1.723, "Si4": 2.29, "Si14": 2.315}, "bond_angles_degrees": [112.1, 112.6, 123.1], "iao_charge": 0.36, "iao_charge_in_the_clean_stack": 0.4}, {"atom": "Si1", "bonds_angstrom": {"O199": 1.619, "N130": 1.754, "Si7": 2.3, "Si23": 2.386}, "bond_angles_degrees": [92.4, 101.0, 109.2, 110.3, 117.7, 126.0], "iao_charge": 0.92, "iao_charge_in_the_clean_stack": 0.51}], "new_bonds_angstrom": {"Si1–N130": 1.75}, "broken_bonds_angstrom": {"Si1–Si3": 3.0}, "largest_move_of_a_host_atom_angstrom": {"within 5 Å": 1.25, "beyond": 0.32}, "hirshfeld_spins": {"Si3": 0.5}, "hyperfine_couplings_MHz": [{"atom": "Si3", "isotope": "Si-29", "isotropic": -308.1, "principal_values": [-438.5, -244.4, -241.4]}, {"atom": "Si13", "isotope": "Si-29", "isotropic": -58.3, "principal_values": [-71.5, -52.1, -51.4]}, {"atom": "Si14", "isotope": "Si-29", "isotropic": -28.1, "principal_values": [-31.8, -27.8, -24.7]}, {"atom": "Ge29", "isotope": "Ge-73", "isotropic": -20.2, "principal_values": [-24.6, -18.3, -17.7]}], "localised_orbitals": [{"eV": -0.03, "spin": "up", "filling": 1.0, "share_on_the_near_atoms": 0.58, "largest_shares": {"Si3": 0.34, "Si14": 0.06}}], "included_correction_for_periodic_images_eV": 0.0}], "passivated_in_HSE06": [{"charge": "0", "net_spin_moment_mu_B": 0, "atoms": [{"atom": "Se236", "bonds_angstrom": {"Si160": 2.213, "Si3": 2.243}, "bond_angles_degrees": [106.9], "iao_charge": -0.3}], "new_bonds_angstrom": {"Si3–Se236": 2.24, "Si160–Se236": 2.21}, "largest_move_of_a_host_atom_angstrom": {"within 5 Å": 1.02, "beyond": 0.97}, "included_correction_for_periodic_images_eV": 0.0, "near_atoms_angstrom": {"Se236": [0.0, 0.0, 0.0], "Si160": [0.55, 2.09, -0.47], "Si3": [-1.57, 0.09, 1.6], "O180": [0.66, 1.91, -2.06], "O232": [0.0, -2.12, -1.98], "O194": [1.98, -2.26, -0.2], "O224": [2.02, 2.42, 0.08], "Si14": [-0.07, -0.01, 3.37], "Si146": [0.96, -3.09, -1.13], "N129": [-0.46, 3.45, -0.39], "Si4": [-2.6, -2.01, 1.42], "Si6": [2.68, -2.02, 1.28], "Si156": [1.52, 1.14, -3.17], "O214": [2.8, 0.56, -2.38], "Si2": [2.78, 2.01, 1.5], "Si1": [-2.85, 2.03, 1.36], "O195": [0.66, -0.03, -3.84]}}], "charges_tried_and_not_held_with_the_passivant": {"r²SCAN": {"−2": "an electron lay in the stack's own empty states, wholly or in part"}}, "run_times": ["r²SCAN relaxation in our DFT code, 12 runs (234 to 235 atoms): 61 to 773 s each on 16 vCPUs (AMD EPYC, Intel Xeon).", "search of the defect's forms with the learned potential PET-MAD, 2 runs (234 atoms): 266 to 462 s each on 16 vCPUs (AMD EPYC, Intel Xeon).", "r²SCAN single point with a search for lower states in our DFT code, 4 runs (234 to 235 atoms): 116 to 326 s each on 16 vCPUs (AMD EPYC, Intel Xeon).", "r²SCAN rough single points on the proposed forms in our DFT code, 4 runs (234 atoms): 65 to 192 s each on 16 vCPUs (AMD EPYC, Intel Xeon, Intel Xeon Platinum 8488C).", "HSE06 relaxation in our DFT code, 4 runs (234 to 235 atoms): 268 to 704 s each on 16 vCPUs (AMD EPYC, Intel Xeon).", "HSE06 single point with a search for lower states in our DFT code, 4 runs (234 to 235 atoms): 30 to 37 s each on one H200.", "HISS single point with a search for lower states in our DFT code, 4 runs (234 to 235 atoms): 46 to 57 s each on one H200.", "TASK single point with a search for lower states in our DFT code, 4 runs (234 to 235 atoms): 108 to 221 s each on 16 vCPUs (AMD EPYC, Intel Xeon).", "r²SCAN relaxation in our DFT code, 5 runs (234 to 235 atoms): 12 to 16 s each on one H100.", "r²SCAN single point with a search for lower states in our DFT code (234 atoms): 12 s on one H100.", "HSE06 relaxation in our DFT code (234 atoms): 22 s on one H100.", "HSE06 single point with a search for lower states in our DFT code (234 atoms): 38 s on one H100.", "HISS single point with a search for lower states in our DFT code (234 atoms): 52 s on one H100."]}